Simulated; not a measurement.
{"subject": "Diffusion of Re along the Σ19 (116)[1-10] symmetric tilt boundary of Mo (bcc)", "series": ["Solutes and the host's own atoms diffusing along the Σ19 (116)[1-10] symmetric tilt boundary of Mo (bcc), in which the moving element changes", "Diffusion of Re along grain boundaries of Mo (bcc), in which the boundary changes", "Diffusion of Re along the Σ19 (116)[1-10] symmetric tilt boundary of metals, in which the host changes"], "method": "Plane-wave PAW r²SCAN, at a cutoff of 450 eV, with no spin–orbit coupling, zero-point energy, tunnelling or entropy. The periodic cell has 108 sites and one defect, 8.2 Å from its images. Its size is fixed, as are the atoms at its second boundary, 14.1 Å away. The perfect crystal's cell has 128 sites, and meshes that are about as dense. A learned potential proposed the defect's forms and the hops between them, some of several atoms at once, within about 4.5 Å of the boundary. An optimiser of ours then relaxed on r²SCAN's forces the forms that might be lowest, and the forms and saddles of the lowest routes, aiming at 0.03 eV/Å, on 6 k-points and with a Gaussian smearing of 0.25 eV. Those runs had no spin. It passed by those of the host's hops that the potential, corrected by the case's DFT results, put about 0.3 eV or more under their route's top. For some lesser hop it found only a path that stays under the route's top, and no saddle. Hops in which atoms pass from site to site in a ring round the cell were left out. Each relaxed hop was traced from end to end, in steps that move no atom by more than about 1 Å, so a short one may have no points but its ends and its top. No frequencies were calculated. Each energy is a single point on 32 k-points, with a search for lower electronic states, extrapolated from a smearing of 0.15 eV. There the program solves a few k-points and interpolates to the rest, and the search's trials take a coarser mesh. The other methods are such single points on r²SCAN's deciding structures, on 32 k-points, scaled to their own volume of Mo: PBEsol (330 eV, lengths × 0.9932) and RPBE (330 eV, lengths × 1.008). Lengths, charges and moments are r²SCAN's. A route is a chain of hops that carries Re on without end, at least partly along the named direction, and its migration barrier is its highest point over that defect's lowest form. A guest and its vacancy or extra atom travel together, within about half the cell's width, so routes on which they part are left out. Each activation energy counts from the lowest state in its own cell, so where the boundary binds the mover it can have a higher one than the crystal and still carry more. An activation energy adds the cost of forming that defect from the lowest state of Re in the same cell, with the host's atoms taken from or given to the perfect crystal.", "known_errors": "In random cases without a gap, a second search, twice as hard and on another potential, changed the easiest direction's value by 0.03 eV on average (2% of the mean value), and by over 0.1 eV in 4 of 32, and the other direction's by 0.02 eV on average (1% of the mean value), and by over 0.1 eV in 3 of 32. In tests, mostly of metals' grain boundaries, a new search in a cell of about twice the area changed the easiest direction's value by 0.15 eV on average (8% of the mean value), and by over 0.1 eV in 7 of 12, and the other direction's by 0.13 eV on average (6% of the mean value), and by over 0.1 eV in 3 of 11. One ordered boundary or interface at 0 K isn't a real one, which is more disordered and has many routes.", "lab_check": "This sort missed its lab check, of activation energies in metals. Differences between guests in one metal were off by 0.41 eV, or 148% of their measured size. Differences between metals' self-diffusion were off by 0.50 eV, or 54% of their measured size. Most guests' measurements are of the triple product, which includes segregation, and were compared with the route's top over the guest in the perfect crystal. The median of three of our higher-energy boundaries stood for a polycrystal. Each was taken in its easiest direction, though a real polycrystal needs the harder ones too.", "clean_boundary": {"method": "r²SCAN", "crystal": "bcc", "sigma": 19, "disorientation_deg": 26.53, "energy_J_m2": 2.155, "excess_volume_A": 0.3, "work_of_separation_J_m2": 4.65, "roomiest_hole_radius_A": 2.23, "roomiest_hole_radius_in_the_bulk_A": 1.76, "repeat_in_coincidence_cells": 1, "found_by": "A search of 2,052 trials on interatomic potentials, ranked by the learned PET-MAD, varied the grains' slide, the boundary's number of atoms and its repeat, at the crystal's composition. r²SCAN relaxed the lowest candidates, and this is the lowest of those that ended soundly, or the simplest that ties with it. Another form lies within 3% of its energy."}, "doubts": ["Some of these results are doubtful; see the notes after them."], "in_the_perfect_crystal": [{"defect": "Re on a site", "searched": {"PET-MAD": {"starts": 5, "forms": 1}, "r²SCAN": {"forms": 1}}, "forms": [{"form": "A", "Re": {"neighbours_A": {"Mo": [2.72, 2.72, 2.72, 2.72, 2.72, 2.73, 2.73, 2.73, 3.14, 3.14, 3.14, 3.14, 3.14, 3.14]}, "next_atom_beyond_those_A": 4.45, "Voronoi_volume_A3": 15.6, "from_the_nearest_Mo_site_A": 0.0, "Bader_charge_e": -0.83}, "over_the_lowest_form_eV": {"r²SCAN": 0.0}}], "lowest_form_over_the_lowest_state_of_Re_here_eV": {"r²SCAN": 0.0, "PBEsol": 0.0, "RPBE": 0.0}}, {"defect": "Re in place of Mo, with one Mo vacancy", "searched": {"PET-MAD": {"starts": 25, "forms": 7, "paths": 17}, "r²SCAN": {"forms": 2, "paths": 1}}, "forms": [{"form": "A", "Re": {"neighbours_A": {"Mo": [2.69, 2.69, 2.69, 2.69, 2.75, 2.75, 2.75, 2.75, 3.14, 3.14, 3.14, 3.14, 3.18]}, "next_atom_beyond_those_A": 4.4, "Voronoi_volume_A3": 15.8, "from_the_nearest_Mo_site_A": 0.04, "Bader_charge_e": -0.88}, "emptiest_Mo_site_before_it_was_emptied": {"neighbours_A": {"Mo": [2.73, 2.73, 2.73, 2.73, 2.73, 2.73, 2.73, 2.73, 3.15, 3.15, 3.15, 3.15, 3.15, 3.15]}, "next_atom_beyond_those_A": 4.46, "Voronoi_volume_A3": 15.6}, "nearest_atom_to_that_site_now_A": 2.7, "Re_to_that_A": 3.11, "over_the_lowest_form_eV": {"r²SCAN": 0.0}}, {"form": "B", "Re": {"neighbours_A": {"Mo": [2.69, 2.7, 2.7, 2.7, 2.72, 2.72, 2.72, 3.13, 3.13, 3.13, 3.14, 3.14, 3.14]}, "next_atom_beyond_those_A": 4.44, "Voronoi_volume_A3": 16.9, "from_the_nearest_Mo_site_A": 0.01, "Bader_charge_e": -0.75}, "emptiest_Mo_site_before_it_was_emptied": {"neighbours_A": {"Mo": [2.73, 2.73, 2.73, 2.73, 2.73, 2.73, 2.73, 2.73, 3.15, 3.15, 3.15, 3.15, 3.15, 3.15]}, "next_atom_beyond_those_A": 4.46, "Voronoi_volume_A3": 15.6}, "nearest_atom_to_that_site_now_A": 2.7, "Re_to_that_A": 2.74, "over_the_lowest_form_eV": {"r²SCAN": 0.05}}], "lowest_form_over_the_lowest_state_of_Re_here_eV": {"r²SCAN": 2.89, "PBEsol": 2.83, "RPBE": 2.6}, "main_hops": [{"hop": 1, "between_forms": ["B", "B"], "atoms_that_move_A": [["Re", 2.75]], "Re_at_the_top": {"neighbours_A": {"Mo": [2.65, 2.65, 2.65, 2.65, 2.65, 2.65]}, "next_atom_beyond_those_A": 3.36, "Voronoi_volume_A3": 19.1, "Bader_charge_e": -0.56}, "top_over_its_two_ends_eV": {"r²SCAN": [1.63, 1.63]}, "top_over_the_lowest_form_eV": {"r²SCAN": 1.68}}], "lowest_route_in_any_direction": {"hops_in_a_repeat": 5, "repeat_A": 2.74, "highest_hop": 1, "migration_barrier_eV": {"r²SCAN": 1.68, "PBEsol": 1.49, "RPBE": 1.44}}}, {"defect": "Re as an interstitial, or on a site beside an interstitial Mo atom", "not_calculated": "The learned potential put this defect's forms, and any routes that it found, over 1 eV above another's."}], "at_the_boundary": [{"defect": "Re on a site", "searched": {"PET-MAD": {"starts": 33, "forms": 17}, "r²SCAN": {"forms": 2}}, "forms": [{"form": "A", "Re": {"height_A": 0.51, "neighbours_A": {"Mo": [2.54, 2.56, 2.59, 2.63, 2.63, 2.63, 2.64, 2.83, 2.89, 3.1, 3.1]}, "next_atom_beyond_those_A": 4.16, "Voronoi_volume_A3": 14.5, "from_the_nearest_Mo_site_A": 0.03, "Bader_charge_e": -0.93}, "over_the_lowest_form_eV": {"r²SCAN": 0.0}}], "lowest_form_over_the_lowest_state_of_Re_here_eV": {"r²SCAN": 0.0, "PBEsol": 0.0, "RPBE": 0.0}}, {"defect": "Re in place of Mo, with one Mo vacancy", "searched": {"PET-MAD": {"starts": 292, "forms": 314, "paths": 846}, "r²SCAN": {"forms": 39, "paths": 20, "further_tops_looked_at": 27}}, "forms": [{"form": "A", "Re": {"height_A": 0.54, "neighbours_A": {"Mo": [2.5, 2.54, 2.62, 2.63, 2.63, 2.65, 2.65, 2.79, 2.82, 3.07, 3.07]}, "next_atom_beyond_those_A": 4.09, "Voronoi_volume_A3": 14.2, "from_the_nearest_Mo_site_A": 0.07, "Bader_charge_e": -0.88}, "emptiest_Mo_site_before_it_was_emptied": {"height_A": 0.49, "neighbours_A": {"Mo": [2.55, 2.56, 2.62, 2.63, 2.63, 2.65, 2.65, 2.83, 2.92, 3.11, 3.11]}, "next_atom_beyond_those_A": 4.13, "Voronoi_volume_A3": 14.7}, "nearest_atom_to_that_site_now_A": 2.4, "Re_to_that_A": 4.46, "host_atoms_well_off_their_sites": 1, "over_the_lowest_form_eV": {"r²SCAN": 0.0}}, {"form": "B", "Re": {"height_A": 0.5, "neighbours_A": {"Mo": [2.52, 2.55, 2.63, 2.64, 2.64, 2.64, 2.64, 2.75, 2.84, 3.08, 3.09]}, "next_atom_beyond_those_A": 4.07, "Voronoi_volume_A3": 14.4, "from_the_nearest_Mo_site_A": 0.02, "Bader_charge_e": -0.87}, "emptiest_Mo_site_before_it_was_emptied": {"height_A": 0.49, "neighbours_A": {"Mo": [2.55, 2.56, 2.62, 2.63, 2.63, 2.65, 2.65, 2.83, 2.92, 3.11, 3.11]}, "next_atom_beyond_those_A": 4.13, "Voronoi_volume_A3": 14.7}, "nearest_atom_to_that_site_now_A": 2.34, "Re_to_that_A": 4.46, "over_the_lowest_form_eV": {"r²SCAN": 0.02}}, {"form": "C", "Re": {"height_A": 0.93, "neighbours_A": {"Mo": [2.55, 2.63, 2.64, 2.64, 2.66, 2.67, 2.67, 2.68, 2.89, 3.15, 3.15]}, "next_atom_beyond_those_A": 3.83, "Voronoi_volume_A3": 15.0, "from_the_nearest_Mo_site_A": 0.13, "Bader_charge_e": -0.83}, "emptiest_Mo_site_before_it_was_emptied": {"height_A": 0.89, "neighbours_A": {"Mo": [2.59, 2.62, 2.63, 2.63, 2.64, 2.64, 2.76, 2.81, 2.97, 3.21, 3.21]}, "next_atom_beyond_those_A": 3.73, "Voronoi_volume_A3": 15.7}, "nearest_atom_to_that_site_now_A": 2.13, "Re_to_that_A": 4.46, "host_atoms_well_off_their_sites": 1, "over_the_lowest_form_eV": {"r²SCAN": 0.07}}, {"form": "D", "Re": {"height_A": 0.32, "neighbours_A": {"Mo": [2.52, 2.54, 2.58, 2.59, 2.61, 2.65, 2.78, 2.98, 3.01, 3.19, 3.2]}, "next_atom_beyond_those_A": 3.84, "Voronoi_volume_A3": 15.4, "from_the_nearest_Mo_site_A": 0.21, "Bader_charge_e": -0.84}, "emptiest_Mo_site_before_it_was_emptied": {"height_A": 0.89, "neighbours_A": {"Mo": [2.59, 2.62, 2.63, 2.63, 2.64, 2.64, 2.76, 2.81, 2.97, 3.21, 3.21]}, "next_atom_beyond_those_A": 3.73, "Voronoi_volume_A3": 15.7}, "nearest_atom_to_that_site_now_A": 1.98, "Re_to_that_A": 2.44, "host_atoms_well_off_their_sites": 1, "over_the_lowest_form_eV": {"r²SCAN": 0.09}}, {"form": "E", "Re": {"height_A": 0.8, "neighbours_A": {"Mo": [2.54, 2.57, 2.59, 2.59, 2.65, 2.7, 2.76, 2.96, 3.08]}, "next_atom_beyond_those_A": 3.26, "Voronoi_volume_A3": 16.2, "from_the_nearest_Mo_site_A": 0.12, "Bader_charge_e": -0.83}, "emptiest_Mo_site_before_it_was_emptied": {"height_A": 0.49, "neighbours_A": {"Mo": [2.55, 2.56, 2.62, 2.63, 2.63, 2.65, 2.65, 2.83, 2.92, 3.11, 3.11]}, "next_atom_beyond_those_A": 4.13, "Voronoi_volume_A3": 14.7}, "nearest_atom_to_that_site_now_A": 2.41, "Re_to_that_A": 2.53, "over_the_lowest_form_eV": {"r²SCAN": 0.13}}, {"form": "F", "Re": {"height_A": 0.29, "neighbours_A": {"Mo": [2.57, 2.58, 2.61, 2.61, 2.64, 2.68, 2.69]}, "next_atom_beyond_those_A": 2.98, "Voronoi_volume_A3": 15.7, "from_the_nearest_Mo_site_A": 0.27, "Bader_charge_e": -0.82}, "emptiest_Mo_site_before_it_was_emptied": {"height_A": 0.89, "neighbours_A": {"Mo": [2.59, 2.62, 2.63, 2.63, 2.64, 2.64, 2.76, 2.81, 2.97, 3.21, 3.21]}, "next_atom_beyond_those_A": 3.73, "Voronoi_volume_A3": 15.7}, "nearest_atom_to_that_site_now_A": 2.12, "Re_to_that_A": 2.5, "host_atoms_well_off_their_sites": 2, "over_the_lowest_form_eV": {"r²SCAN": 0.28}}, {"form": "G", "Re": {"height_A": 0.14, "neighbours_A": {"Mo": [2.52, 2.52, 2.62, 2.7, 2.7, 2.74, 2.81, 2.95, 3.06, 3.2, 3.2, 3.22, 3.22]}, "next_atom_beyond_those_A": 4.33, "Voronoi_volume_A3": 15.4, "from_the_nearest_Mo_site_A": 0.46, "Bader_charge_e": -0.81}, "emptiest_Mo_site_before_it_was_emptied": {"height_A": 2.27, "neighbours_A": {"Mo": [2.64, 2.64, 2.64, 2.68, 2.71, 2.71, 2.83, 2.92, 3.07, 3.17, 3.17, 3.19, 3.19]}, "next_atom_beyond_those_A": 3.83, "Voronoi_volume_A3": 16.2}, "nearest_atom_to_that_site_now_A": 1.45, "Re_to_that_A": 2.43, "host_atoms_well_off_their_sites": 3, "over_the_lowest_form_eV": {"r²SCAN": 0.59}}, {"form": "H", "Re": {"height_A": 0.58, "neighbours_A": {"Mo": [2.71, 2.71, 2.77, 2.83, 3.0, 3.0, 3.13, 3.13, 3.19, 3.24, 3.38]}, "next_atom_beyond_those_A": 3.39, "Voronoi_volume_A3": 19.9, "from_the_nearest_Mo_site_A": 1.22, "Bader_charge_e": -0.57}, "emptiest_Mo_site_before_it_was_emptied": {"height_A": 0.89, "neighbours_A": {"Mo": [2.59, 2.62, 2.63, 2.63, 2.64, 2.64, 2.76, 2.81, 2.97, 3.21, 3.21]}, "next_atom_beyond_those_A": 3.73, "Voronoi_volume_A3": 15.7}, "nearest_atom_to_that_site_now_A": 1.88, "Re_to_that_A": 1.88, "over_the_lowest_form_eV": {"r²SCAN": 0.75}}, {"form": "I", "Re": {"height_A": 0.99, "neighbours_A": {"Mo": [2.49, 2.57, 2.62, 2.62, 2.65, 2.65, 2.82, 2.88, 3.14, 3.14]}, "next_atom_beyond_those_A": 4.06, "Voronoi_volume_A3": 18.7, "from_the_nearest_Mo_site_A": 0.22, "Bader_charge_e": -0.7}, "emptiest_Mo_site_before_it_was_emptied": {"height_A": 1.6, "neighbours_A": {"Mo": [2.62, 2.69, 2.73, 2.73, 2.82, 2.84, 3.07, 3.07, 3.17, 3.17, 3.19]}, "next_atom_beyond_those_A": 3.46, "Voronoi_volume_A3": 18.3}, "nearest_atom_to_that_site_now_A": 2.46, "Re_to_that_A": 2.78, "host_atoms_well_off_their_sites": 1, "over_the_lowest_form_eV": {"r²SCAN": 1.79}}, {"form": "J", "Re": {"height_A": 0.94, "neighbours_A": {"Mo": [2.54, 2.6, 2.61, 2.61, 2.61, 2.64, 2.64, 2.82, 2.92, 3.11, 3.11]}, "next_atom_beyond_those_A": 4.07, "Voronoi_volume_A3": 14.6, "from_the_nearest_Mo_site_A": 0.2, "Bader_charge_e": -0.91}, "emptiest_Mo_site_before_it_was_emptied": {"height_A": 2.64, "neighbours_A": {"Mo": [2.62, 2.74, 2.76, 2.76, 2.76, 2.76, 2.81, 2.82, 3.1, 3.1, 3.16, 3.16, 3.21]}, "next_atom_beyond_those_A": 4.22, "Voronoi_volume_A3": 16.3}, "nearest_atom_to_that_site_now_A": 2.34, "Re_to_that_A": 4.54, "over_the_lowest_form_eV": {"r²SCAN": 2.3}}], "lowest_form_over_the_lowest_state_of_Re_here_eV": {"r²SCAN": 1.12, "PBEsol": 1.04, "RPBE": 1.02}, "main_hops": [{"hop": 1, "between_forms": ["D", "E"], "atoms_that_move_A": [["Re", 2.34], ["Mo", 0.96]], "Re_at_the_top": {"height_A": 0.24, "neighbours_A": {"Mo": [2.4, 2.4]}, "next_atom_beyond_those_A": 2.69, "Voronoi_volume_A3": 16.8, "Bader_charge_e": -0.74}, "top_over_its_two_ends_eV": {"r²SCAN": [0.86, 0.83]}, "top_over_the_lowest_form_eV": {"r²SCAN": 0.95}}, {"hop": 2, "between_forms": ["F", "G"], "atoms_that_move_A": [["Mo", 2.27], ["Mo", 1.29]], "Mo_at_the_top": {"height_A": 1.65, "neighbours_A": {"Re": [2.4], "Mo": [2.44, 2.61, 2.66, 2.88, 2.92]}, "next_atom_beyond_those_A": 3.18, "Voronoi_volume_A3": 17.4, "Bader_charge_e": 0.03}, "top_over_its_two_ends_eV": {"r²SCAN": [0.95, 0.64]}, "top_over_the_lowest_form_eV": {"r²SCAN": 1.23}}, {"hop": 3, "between_forms": ["I", "H"], "atoms_that_move_A": [["Re", 2.09], ["Mo", 0.95]], "Re_at_the_top": {"height_A": 0.95, "neighbours_A": {"Mo": [2.66, 2.66, 2.67, 2.67, 2.71, 2.78, 2.88, 3.11]}, "next_atom_beyond_those_A": 3.54, "Voronoi_volume_A3": 20.7, "Bader_charge_e": -0.59}, "top_over_its_two_ends_eV": {"r²SCAN": [0.6, 1.64]}, "top_over_the_lowest_form_eV": {"r²SCAN": 2.39}}, {"hop": 4, "between_forms": ["one that isn't listed", "one that isn't listed"], "atoms_that_move_A": [["Mo", 2.93], ["Mo", 1.17]], "Mo_at_the_top": {"height_A": 1.94, "neighbours_A": {"Mo": [2.47, 2.61, 2.61, 2.7, 2.71, 2.73, 3.01, 3.03, 3.03], "Re": [2.75]}, "next_atom_beyond_those_A": 4.04, "Voronoi_volume_A3": 17.2, "Bader_charge_e": -0.06}, "top_over_the_lowest_form_eV": {"r²SCAN": 2.4}}, {"hop": 5, "between_forms": ["C", "J"], "atoms_that_move_A": [["Mo", 2.69], ["Mo", 2.62], ["Mo", 0.81]], "Mo_at_the_top": {"height_A": 1.73, "neighbours_A": {"Mo": [2.63, 2.63, 2.73, 2.74, 2.74, 2.84, 2.88, 2.98, 3.27, 3.28]}, "next_atom_beyond_those_A": 3.73, "Voronoi_volume_A3": 17.8, "Bader_charge_e": -0.05}, "top_over_its_two_ends_eV": {"r²SCAN": [2.4, 0.17]}, "top_over_the_lowest_form_eV": {"r²SCAN": 2.46}}, {"hop": 6, "between_forms": ["C", "I"], "atoms_that_move_A": [["Mo", 2.58], ["Mo", 2.1]], "Mo_at_the_top": {"height_A": 2.36, "neighbours_A": {"Mo": [2.51, 2.63, 2.69, 2.7, 2.76, 2.77, 3.03, 3.1, 3.1]}, "next_atom_beyond_those_A": 3.66, "Voronoi_volume_A3": 19.5, "Bader_charge_e": 0.06}, "top_over_its_two_ends_eV": {"r²SCAN": [2.4, 0.67]}, "top_over_the_lowest_form_eV": {"r²SCAN": 2.46}}], "lowest_route_along_[1-10]": {"hops_in_a_repeat": 8, "repeat_A": {"[1-10]": 4.46, "[33-1]": 0.0}, "highest_hop": 2, "migration_barrier_eV": {"r²SCAN": 1.23, "PBEsol": 1.21, "RPBE": 1.18}}, "lowest_route_along_[33-1]": {"highest_hop": 6, "migration_barrier_eV": {"r²SCAN": 2.46, "PBEsol": 2.56, "RPBE": 2.28}}}, {"defect": "Re as an interstitial, or on a site beside an interstitial Mo atom", "searched": {"PET-MAD": {"starts": 237, "forms": 113, "paths": 847}, "r²SCAN": {"forms": 33, "paths": 13, "further_tops_looked_at": 37}}, "forms": [{"form": "A", "Re": {"height_A": 0.54, "neighbours_A": {"Mo": [2.45, 2.54, 2.54, 2.55, 2.73, 2.77, 2.8]}, "next_atom_beyond_those_A": 3.12, "Voronoi_volume_A3": 16.0, "from_the_nearest_Mo_site_A": 1.35, "Bader_charge_e": -0.68}, "host_atoms_well_off_their_sites": 2, "over_the_lowest_form_eV": {"r²SCAN": 0.0}}, {"form": "B", "Re": {"height_A": 0.52, "neighbours_A": {"Mo": [2.58, 2.59, 2.68, 2.68, 2.7, 2.7, 2.72, 2.72, 2.84, 2.87, 3.02, 3.02]}, "next_atom_beyond_those_A": 4.25, "Voronoi_volume_A3": 14.5, "from_the_nearest_Mo_site_A": 0.04, "Bader_charge_e": -0.82}, "Mo_atom_farthest_off_a_site": {"height_A": 0.51, "neighbours_A": {"Mo": [2.46, 2.55, 2.57, 2.59, 2.8, 2.81, 3.08], "Re": [2.72]}, "next_atom_beyond_those_A": 3.14, "Voronoi_volume_A3": 16.2, "from_the_nearest_Mo_site_A": 1.34}, "Re_to_that_A": 2.72, "host_atoms_well_off_their_sites": 2, "over_the_lowest_form_eV": {"r²SCAN": 0.03}}, {"form": "C", "Re": {"height_A": 1.98, "neighbours_A": {"Mo": [2.56, 2.62, 2.62, 2.67, 2.69, 2.7, 2.76, 2.79, 2.85, 2.99, 3.18, 3.22]}, "next_atom_beyond_those_A": 3.69, "Voronoi_volume_A3": 15.1, "from_the_nearest_Mo_site_A": 0.14, "Bader_charge_e": -0.87}, "Mo_atom_farthest_off_a_site": {"height_A": 0.57, "neighbours_A": {"Mo": [2.46, 2.54, 2.55, 2.58, 2.73, 2.82, 3.1], "Re": [2.79]}, "next_atom_beyond_those_A": 3.14, "Voronoi_volume_A3": 16.2, "from_the_nearest_Mo_site_A": 1.33}, "Re_to_that_A": 2.79, "host_atoms_well_off_their_sites": 3, "over_the_lowest_form_eV": {"r²SCAN": 0.12}}, {"form": "D", "Re": {"height_A": 0.75, "neighbours_A": {"Mo": [2.36, 2.53, 2.55, 2.55, 2.58, 2.67, 2.71]}, "next_atom_beyond_those_A": 3.08, "Voronoi_volume_A3": 15.2, "from_the_nearest_Mo_site_A": 1.79, "Bader_charge_e": -0.78}, "over_the_lowest_form_eV": {"r²SCAN": 0.88}}, {"form": "E", "Re": {"height_A": 0.34, "neighbours_A": {"Mo": [2.4, 2.54, 2.56, 2.56, 2.56, 2.6, 2.64, 3.06, 3.07]}, "next_atom_beyond_those_A": 3.66, "Voronoi_volume_A3": 15.0, "from_the_nearest_Mo_site_A": 2.03, "Bader_charge_e": -0.81}, "over_the_lowest_form_eV": {"r²SCAN": 0.9}}, {"form": "F", "Re": {"height_A": 1.77, "neighbours_A": {"Mo": [2.36, 2.53, 2.55, 2.55, 2.58, 2.73, 2.74]}, "next_atom_beyond_those_A": 3.09, "Voronoi_volume_A3": 15.4, "from_the_nearest_Mo_site_A": 0.76, "Bader_charge_e": -0.76}, "Mo_atom_farthest_off_a_site": {"height_A": 0.58, "neighbours_A": {"Re": [2.36], "Mo": [2.58, 2.58, 2.59, 2.6, 2.71, 2.87]}, "next_atom_beyond_those_A": 3.13, "Voronoi_volume_A3": 16.0, "from_the_nearest_Mo_site_A": 1.61}, "Re_to_that_A": 2.36, "host_atoms_well_off_their_sites": 2, "over_the_lowest_form_eV": {"r²SCAN": 0.94}}], "lowest_form_over_the_lowest_state_of_Re_here_eV": {"r²SCAN": 0.38, "PBEsol": 0.28, "RPBE": 0.28}, "main_hops": [{"hop": 1, "between_forms": ["D", "E"], "atoms_that_move_A": [["Re", 2.48]], "Re_at_the_top": {"height_A": 0.69, "neighbours_A": {"Mo": [2.36, 2.41, 2.57, 2.63, 2.64, 2.77, 2.8, 2.82]}, "next_atom_beyond_those_A": 3.2, "Voronoi_volume_A3": 15.3, "Bader_charge_e": -0.78}, "top_over_its_two_ends_eV": {"r²SCAN": [0.2, 0.18]}, "top_over_the_lowest_form_eV": {"r²SCAN": 1.08}}, {"hop": 2, "between_forms": ["one that isn't listed", "one that isn't listed"], "atoms_that_move_A": [["Mo", 2.39], ["Mo", 2.38], ["Re", 2.27], ["Mo", 0.8]], "Re_at_the_top": {"height_A": 2.1, "neighbours_A": {"Mo": [2.4, 2.56, 2.56, 2.56, 2.67, 2.81, 2.87, 2.87]}, "next_atom_beyond_those_A": 3.15, "Voronoi_volume_A3": 15.4, "Bader_charge_e": -0.74}, "top": "A saddle that converged only to 0.12 eV/Å.", "top_over_the_lowest_form_eV": {"r²SCAN": 2.83}}, {"hop": 3, "between_forms": ["C", "F"], "atoms_that_move_A": [["Re", 3.08], ["Mo", 2.77], ["Mo", 1.35]], "Re_at_the_top": {"height_A": 1.74, "neighbours_A": {"Mo": [2.35, 2.53, 2.56, 2.57, 2.59, 2.82, 2.83, 2.9]}, "next_atom_beyond_those_A": 3.16, "Voronoi_volume_A3": 15.3, "Bader_charge_e": -0.76}, "top_over_its_two_ends_eV": {"r²SCAN": [2.78, 1.96]}, "top_over_the_lowest_form_eV": {"r²SCAN": 2.9}}], "lowest_route_along_[1-10]": {"hops_in_a_repeat": 2, "repeat_A": {"[1-10]": 4.46, "[33-1]": 0.0}, "highest_hop": 1, "migration_barrier_eV": {"r²SCAN": 1.08, "PBEsol": 1.15, "RPBE": 1.1}}, "lowest_route_along_[33-1]": {"hops_in_a_repeat": 16, "repeat_A": {"[1-10]": 8.91, "[33-1]": 6.87}, "highest_hop": 3, "migration_barrier_eV": {"r²SCAN": 2.9, "PBEsol": 2.9, "RPBE": 2.73}}}], "result": {"in the perfect crystal": {"carried_in_r²SCAN_by": "Re in place of Mo, with one Mo vacancy", "activation_energy_eV": {"r²SCAN": 4.57, "PBEsol": 4.31, "RPBE": 4.05}}, "along [1-10]": {"carried_in_r²SCAN_by": "Re as an interstitial, or on a site beside an interstitial Mo atom", "activation_energy_eV": {"r²SCAN": 1.46, "PBEsol": 1.43, "RPBE": 1.38}}, "along [33-1]": {"carried_in_r²SCAN_by": "Re as an interstitial, or on a site beside an interstitial Mo atom", "activation_energy_eV": {"r²SCAN": 3.29, "PBEsol": 3.18, "RPBE": 3.01}}, "segregation_energy_eV_negative_if_bound": {"r²SCAN": -0.51, "PBEsol": -0.48, "RPBE": -0.48}, "easiest_top_over_the_lowest_state_in_the_perfect_crystal_eV": {"r²SCAN": 0.95, "PBEsol": 0.96, "RPBE": 0.89}, "easiest_direction_less_the_perfect_crystal_eV": {"r²SCAN": -3.11, "PBEsol": -2.88, "RPBE": -2.67}, "agreement": "The methods agree on the sign. In r²SCAN, PBEsol and RPBE the activation energy is lower along the boundary. They span 0.44 eV, or 14% of the largest.", "with_the_segregation_energy_counted": {"about": "That difference plus the segregation energy is the change in the activation energy of the flux of Re, while it's dilute and in equilibrium with the perfect crystal. A strongly bound one soon fills its sites, and then gains less.", "easiest_direction_less_the_perfect_crystal_eV": {"r²SCAN": -3.62, "PBEsol": -3.36, "RPBE": -3.15}, "agreement": "The methods agree on the sign. In r²SCAN, PBEsol and RPBE that flux has a lower activation energy along the boundary. They span 0.47 eV, or 13% of the largest."}, "log10_rates": {"about": "The common logarithm of (kT/h) exp(−E/kT), per second, with that activation energy as E. The prefactor is assumed, and entropies and correlation are left out, so it may be off by a few powers of ten.", "at_100_C": {"easiest direction": {"r²SCAN": -6.8, "PBEsol": -6.4, "RPBE": -5.7, "spread": 1.1}, "perfect crystal": {"r²SCAN": -48.8, "PBEsol": -45.3, "RPBE": -41.8, "spread": 7.0}}, "at_400_C": {"easiest direction": {"r²SCAN": 2.2, "PBEsol": 2.4, "RPBE": 2.8, "spread": 0.6}, "perfect crystal": {"r²SCAN": -21.1, "PBEsol": -19.1, "RPBE": -17.2, "spread": 3.9}}}}, "structures": {"of": "Re as an interstitial, or on a site beside an interstitial Mo atom, at the boundary, relaxed in r²SCAN", "cell_A": [[4.4559, 6.867, 0.0], [-4.4559, 6.867, 0.0], [0.0, 0.0, 28.1964]], "boundary_at_z_A": 14.1, "symbols": "Mo Mo Mo Mo Mo Mo Mo Mo Mo Mo Mo Mo Mo Mo Mo Mo Mo Mo Mo Mo Mo Mo Mo Mo Mo Mo Mo Mo Mo Mo Mo Mo Mo Mo Mo Mo Mo Mo Mo Mo Mo Mo Mo Mo Mo Mo Mo Mo Mo Mo Mo Mo Mo Mo Mo Mo Mo Mo Mo Mo Mo Mo Mo Mo Mo Mo Mo Mo Mo Mo Mo Mo Mo Mo Mo Mo Mo Mo Mo Mo Mo Mo Mo Mo Mo Mo Mo Mo Mo Mo Mo Mo Mo Mo Mo Mo Mo Mo Mo Mo Mo Mo Mo Mo Mo Mo Mo Mo Re", "lowest_form_A": [[1.11, 2.81, 0.49], [3.34, 4.98, 0.5], [1.11, 0.24, 1.03], [3.34, 2.45, 1.87], [3.34, 0.03, 26.59], [1.11, 4.84, 27.13], [3.34, 2.54, 27.31], [1.11, 9.68, 0.49], [3.34, 11.85, 0.5], [1.11, 7.11, 1.03], [3.34, 9.32, 1.87], [3.34, 6.89, 26.59], [1.11, 11.71, 27.13], [3.34, 9.41, 27.31], [1.11, 4.7, 2.19], [3.34, 6.81, 2.62], [1.11, 2.09, 3.3], [3.34, 4.31, 3.71], [1.11, 6.46, 4.2], [3.34, 1.75, 4.78], [1.11, 3.94, 5.25], [3.34, 6.11, 5.73], [1.12, 1.4, 6.28], [3.34, 3.58, 6.77], [1.12, 5.75, 7.27], [3.34, 1.04, 7.8], [1.12, 3.22, 8.3], [3.34, 5.39, 8.8], [1.12, 0.69, 9.32], [3.34, 2.87, 9.84], [1.11, 5.03, 10.29], [3.35, 0.34, 10.85], [1.12, 2.49, 11.37], [3.34, 4.74, 11.82], [1.0, 6.87, 12.36], [3.34, 2.13, 12.92], [1.07, 4.32, 13.21], [3.34, 4.09, 14.63], [1.19, 1.96, 14.64], [2.15, 6.54, 14.64], [1.07, 4.36, 16.06], [3.34, 2.12, 16.29], [1.22, 0.04, 16.91], [3.34, 4.78, 17.41], [1.12, 2.53, 17.89], [3.34, 0.4, 18.42], [1.11, 5.08, 18.97], [3.34, 2.92, 19.4], [1.11, 0.75, 19.94], [3.34, 5.45, 20.44], [1.11, 3.29, 20.96], [3.34, 1.11, 21.44], [1.11, 5.83, 22.0], [3.34, 3.65, 22.47], [1.11, 1.48, 22.97], [3.34, 6.18, 23.5], [1.11, 4.03, 24.02], [3.34, 1.82, 24.44], [1.11, 6.55, 25.07], [3.34, 4.42, 25.53], [1.11, 2.18, 25.94], [1.12, 11.57, 2.19], [3.34, 13.68, 2.62], [1.12, 8.96, 3.3], [3.34, 11.18, 3.71], [1.11, 13.33, 4.21], [3.34, 8.62, 4.78], [1.12, 10.8, 5.25], [3.34, 12.98, 5.73], [1.11, 8.26, 6.28], [3.34, 10.44, 6.77], [1.11, 12.61, 7.28], [3.34, 7.91, 7.8], [1.11, 10.08, 8.31], [3.34, 12.25, 8.79], [1.11, 7.56, 9.32], [3.34, 9.71, 9.84], [1.12, 11.9, 10.29], [3.34, 7.2, 10.85], [1.12, 9.36, 11.37], [3.34, 11.54, 11.78], [1.22, 13.74, 12.36], [3.34, 8.84, 12.97], [1.16, 11.2, 13.22], [3.35, 10.82, 14.64], [1.04, 8.83, 14.64], [3.37, 13.43, 14.16], [1.16, 11.22, 16.05], [3.34, 8.85, 16.27], [1.0, 6.91, 16.91], [3.34, 11.6, 17.46], [1.11, 9.4, 17.89], [3.34, 7.24, 18.39], [1.12, 11.95, 18.97], [3.34, 9.76, 19.4], [1.11, 7.62, 19.94], [3.34, 12.31, 20.45], [1.11, 10.15, 20.96], [3.34, 7.97, 21.43], [1.11, 12.69, 22.0], [3.34, 10.51, 22.47], [1.11, 8.35, 22.97], [3.34, 13.05, 23.5], [1.11, 10.89, 24.02], [3.34, 8.69, 24.44], [1.11, 13.42, 25.07], [3.34, 11.28, 25.53], [1.11, 9.04, 25.94], [0.14, -0.36, 14.64]], "top_of_the_easiest_route_A": [[1.11, 2.81, 0.49], [3.34, 4.98, 0.5], [1.11, 0.24, 1.03], [3.34, 2.45, 1.87], [3.34, 0.03, 26.59], [1.11, 4.84, 27.13], [3.34, 2.54, 27.31], [1.11, 9.68, 0.49], [3.34, 11.85, 0.5], [1.11, 7.11, 1.03], [3.34, 9.32, 1.87], [3.34, 6.89, 26.59], [1.11, 11.71, 27.13], [3.34, 9.41, 27.31], [1.13, 4.69, 2.18], [3.36, 6.79, 2.61], [1.14, 2.06, 3.3], [3.37, 4.28, 3.71], [1.15, 6.42, 4.2], [3.38, 1.71, 4.77], [1.16, 3.89, 5.24], [3.39, 6.06, 5.71], [1.17, 1.34, 6.28], [3.4, 3.51, 6.76], [1.18, 5.67, 7.26], [3.42, 0.96, 7.78], [1.19, 3.13, 8.29], [3.42, 5.3, 8.76], [1.2, 0.59, 9.32], [3.42, 2.76, 9.82], [1.21, 4.94, 10.26], [3.42, 0.24, 10.78], [1.2, 2.35, 11.36], [3.45, 4.59, 11.75], [1.49, 6.82, 12.37], [1.17, 4.19, 13.14], [3.33, 4.15, 14.56], [1.09, 1.95, 14.66], [3.28, 6.69, 15.22], [1.03, 4.51, 15.97], [3.24, 2.3, 16.39], [0.92, 0.13, 16.92], [3.24, 4.83, 17.45], [1.02, 2.65, 17.9], [3.26, 0.49, 18.46], [1.03, 5.17, 18.95], [3.26, 2.99, 19.44], [1.04, 0.82, 19.94], [3.27, 5.52, 20.46], [1.05, 3.35, 20.96], [3.28, 1.17, 21.47], [1.06, 5.88, 22.0], [3.29, 3.7, 22.49], [1.07, 1.53, 22.98], [3.3, 6.22, 23.51], [1.08, 4.06, 24.02], [3.31, 1.85, 24.45], [1.09, 6.57, 25.07], [3.32, 4.44, 25.54], [1.1, 2.19, 25.95], [1.13, 11.56, 2.18], [3.36, 13.66, 2.61], [1.14, 8.93, 3.3], [3.37, 11.15, 3.71], [1.15, 13.29, 4.2], [3.38, 8.57, 4.77], [1.16, 10.76, 5.24], [3.39, 12.92, 5.72], [1.17, 8.2, 6.27], [3.4, 10.38, 6.76], [1.18, 12.54, 7.26], [3.41, 7.83, 7.78], [1.18, 10.0, 8.28], [3.41, 12.17, 8.76], [1.2, 7.46, 9.32], [3.43, 9.6, 9.8], [1.2, 11.82, 10.26], [3.49, 7.09, 10.82], [1.2, 9.24, 11.35], [3.4, 11.35, 11.69], [1.22, 13.65, 12.49], [3.41, 8.82, 13.09], [1.18, 11.11, 13.18], [3.3, 10.93, 14.63], [1.04, 8.76, 14.67], [2.99, 13.58, 15.58], [1.02, 11.33, 16.02], [3.25, 9.09, 16.35], [1.01, 6.99, 16.83], [3.24, 11.68, 17.49], [1.02, 9.49, 17.9], [3.23, 7.33, 18.4], [1.02, 12.03, 18.98], [3.26, 9.85, 19.43], [1.03, 7.68, 19.93], [3.27, 12.38, 20.47], [1.05, 10.21, 20.97], [3.28, 8.04, 21.45], [1.06, 12.75, 22.0], [3.29, 10.57, 22.49], [1.07, 8.4, 22.98], [3.3, 13.09, 23.51], [1.08, 10.93, 24.02], [3.31, 8.72, 24.45], [1.09, 13.44, 25.07], [3.32, 11.3, 25.54], [1.1, 9.06, 25.94], [3.42, 2.04, 12.96], [3.83, -0.53, 13.41]]}, "notes_on_the_results": {"doubts": ["For Re in place of Mo, with one Mo vacancy, at the boundary: at its highest point along [1-10] the two sides have sheared by 0.5 Å, which one defect couldn't do to a wide boundary, so that barrier may depend on the cell's width.", "For Re as an interstitial, or on a site beside an interstitial Mo atom, at the boundary: its highest hop along [33-1] moves 3 atoms at once, by 7.2 Å in all, in a cell only 8.2 Å wide, so its barrier may depend on that width."]}, "run_times": ["search for forms and paths on the learned potential PET-MAD, 27 runs (107 to 129 atoms): 2 to 3,025 s each on 8 vCPUs (AMD EPYC, Intel Xeon).", "search for forms and paths on the learned potential PET-MAD, 2 runs (107 to 109 atoms): 3,355 to 3,870 s each on 16 vCPUs (Intel Xeon).", "force constants on the learned potential PET-MAD, from which DFT's optimiser starts, 31 runs (107 to 109 atoms): 23 to 198 s each on 8 vCPUs (AMD EPYC, Intel Xeon).", "r²SCAN relaxations of forms, paths and saddles in the DFT code, 36 runs (107 to 109 atoms): 21 to 317 s each on one H100.", "r²SCAN single point, with a search for lower electronic states, in the DFT code, 30 runs (107 to 128 atoms): 33 to 53 s each on one H100.", "PBEsol stresses of the perfect crystal, for its lattice, in the DFT code (1 atoms): 5 s on 16 vCPUs (AMD EPYC).", "PBEsol single point, with a search for lower electronic states, in the DFT code, 11 runs (107 to 109 atoms): 510 to 687 s each on 8 vCPUs (AMD EPYC 9755).", "RPBE stresses of the perfect crystal, for its lattice, in the DFT code (1 atoms): 4 s on 16 vCPUs (AMD EPYC).", "RPBE single point, with a search for lower electronic states, in the DFT code, 11 runs (107 to 109 atoms): 518 to 758 s each on 8 vCPUs (AMD EPYC 9755).", "r²SCAN single point, with a search for lower electronic states, in the DFT code (108 atoms): 41 s on one H200.", "r²SCAN relaxations of forms, paths and saddles in the DFT code, 4 runs (127 to 128 atoms): 385 to 921 s each on 8 vCPUs (AMD EPYC 9755).", "PBEsol single point, with a search for lower electronic states, in the DFT code, 4 runs (127 to 128 atoms): 22 to 30 s each on one H100.", "RPBE single point, with a search for lower electronic states, in the DFT code, 4 runs (127 to 128 atoms): 18 to 24 s each on one H100.", "r²SCAN single point, with a search for lower electronic states, in the DFT code (128 atoms): 265 s on 16 vCPUs (AMD EPYC).", "PBEsol single point, with a search for lower electronic states, in the DFT code (128 atoms): 200 s on 16 vCPUs (AMD EPYC).", "RPBE single point, with a search for lower electronic states, in the DFT code (128 atoms): 136 s on 16 vCPUs (AMD EPYC)."]}